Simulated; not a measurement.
{"formula": "Li3PO4", "space_group": "Pmn2_1", "property": "second-order optical susceptibility", "method": {"name": "r²SCAN perturbation theory to third order, for the electrons at low frequency with the ions held", "program": "The DFT code, with our own scripts for the figures over directions", "known_error": "In our tests on 17 crystals with gaps over 1.5 eV in r²SCAN, a main entry was typically 15% from the one measured with infrared light and at worst 3 times it, in NaNO₂, and small entries were far rougher."}, "notes": ["The response has local fields but no excitons, and keeps r²SCAN's own gap, which is about 6.9 eV on its k-mesh, though a mesh can miss the band edges.", "d is half of χ⁽²⁾, in Voigt's notation with x, y and z along a, b and c. Symmetry, and Kleinman's at low frequency, gives the entries that aren't listed, and all change sign in the inverted crystal.", "A powder's d is Kurtz and Perry's root mean square over orientations, which ignores phase matching. The largest d is a size, without its sign.", "Miller's ratio is the powder's d over the cube of the mean linear susceptibility.", "A direction in square brackets is a lattice vector's.", "The remaining notes are on the crystal's structure and ground state.", "The gap in r²SCAN is typically 20 to 30% too narrow, by our tests."], "structure": {"cell": {"a": 6.086, "b": 5.213, "c": 4.83}, "sites": [["Li", "2a", 0, 0.1581, 0], ["Li", "4b", 0.2473, 0.3272, 0.5009], ["P", "2a", 0, 0.8254, 0.509], ["O", "2a", 0, 0.1065, 0.4072], ["O", "2a", 0, 0.8198, 0.8285], ["O", "4b", 0.2082, 0.6865, 0.4026]], "relaxed_in": "r²SCAN", "starting_structure": "a measured one from the Crystallography Open Database"}, "values": {"powder_d_pm_per_V": 0.17, "largest_d_with_pump_and_harmonic_polarised_alike_pm_per_V": 0.26, "light_polarised_for_that_d": "along [012]", "d_pm_per_V": {"d33": -0.25, "d32": -0.15, "d31": -0.06}, "refractive_indices_for_light_polarised": {"along a": 1.562, "along b": 1.557, "along c": 1.57}, "miller_ratio_pm_per_V": 0.057}, "measured": ["Measured: refractive index 1.55 (lithiophosphate, at 589 nm, least principal value).", "Measured: refractive index 1.557 (lithiophosphate, at 589 nm, middle principal value).", "Measured: refractive index 1.55 (at 589 nm, least principal value, optical mineralogy).", "Measured: refractive index 1.557 (at 589 nm, middle principal value, optical mineralogy).", "Measured: refractive index 1.567 (lithiophosphate, at 589 nm, greatest principal value)."], "ground_state": {"method": "r²SCAN", "program": "dft", "energy_above_hull_meV_per_atom": 0, "magnetic_order": "none"}, "run_times": {"this_property": ["r²SCAN DFPT Raman tensors and χ⁽²⁾ with their ground state (16 atoms, 36 k-points, 80-point k-mesh for the density and further k-points of its own for the field's response): 17 s on 16 vCPUs (AMD EPYC)."]}}